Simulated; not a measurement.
{"formula": "Y8CTe3S3", "space_group": "R-3m", "property": "band gap", "method": {"name": "HSE06, without phonons or spin–orbit coupling, but for the values that name the coupling", "program": "dft", "known_error": "In our tests HSE06 closed several narrow gaps, of up to 0.3 eV, and an optical one of 0.75 eV. A zero can also be false where the real crystal has a lower symmetry."}, "notes": ["The calculation keeps the crystal's symmetry, so it could miss a gap that needs orbitals or charges to order, or atoms to pair."], "values": {"band_gap_eV": 0.0, "band_gap_with_spin_orbit_eV": 0.0}, "structure": {"cell": {"a": 7.952, "c": 20.891}, "sites": [["Y", "6c", 0, 0, 0.2662], ["Y", "18h", 0.1533, 0.8467, 0.0654], ["C", "3a", 0, 0, 0], ["Te", "9d", 0.5, 0, 0.5], ["S", "9e", 0.5, 0, 0]], "relaxed_in": "r²SCAN+rVV10", "starting_structure": "a calculated one from the Alexandria database"}, "ground_state": {"method": "r²SCAN+rVV10", "program": "dft", "energy_above_hull_meV_per_atom": 77, "band_gap_eV": 0.0, "band_gap_with_spin_orbit_eV": 0.0, "magnetic_order": "none"}, "notes_on_the_results": {"notes": ["When HSE06 is made self-consistent with spin–orbit coupling, there is still no gap."]}, "run_times": {"this_property": ["HSE06 single point with band energies (15 atoms, 50 k-points, bands at 11 k-points): 45 s on 16 vCPUs (AMD EPYC).", "r²SCAN+SOC single point with band energies (15 atoms, 108 k-points, with a search for the band edges over many further k-points): 42 s on 16 vCPUs (AMD EPYC).", "HSE06+SOC single point with band energies (15 atoms, 50 k-points, bands at 5 k-points): 11 min on 32 vCPUs (Intel Xeon).", "r²SCAN single point (15 atoms, 3×3×3 k-mesh): 13 s on 4 vCPUs (Intel Xeon).", "r²SCAN single point (15 atoms, 320 k-points): 26 s on 16 vCPUs (Intel Xeon).", "r²SCAN single point with band energies (15 atoms, 5×5×5 k-mesh, bands at 90 k-points): 11 s on 16 vCPUs (AMD EPYC).", "Together these used 6.2 vCPU-hours."]}}